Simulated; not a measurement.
{"material": "Cu₁₀Sn₃ with Sb on 2 of 6 Sn sites", "family": "alloyed compounds of solder joints and wire bonds", "design": {"compound": "Cu10Sn3", "pad_additive": "none", "pad_percent": 40, "solder_additive": "Sb", "solder_percent": 40}, "formula": "Cu10Sn2Sb", "started_from": "a measured structure of the plain compound (Brandon et al., Acta Crystallographica B 31, 774, 1975; Crystallography Open Database 2106488)", "space_group_of_that_start": "P6_3", "method": "r²SCAN, at 0 K, with the cell and atoms relaxed and without spin–orbit coupling", "check_against_measurements": {"summary": "For plain compounds the change of volume passed its check against diffraction, where differences between two missed by 1.6 percentage points (root mean square, 106 crystals), or 2.1 for those of Fe and Co (19). So did an additive's effect on it in alloys without Fe or Co, missing by 0.8 in 10 series. The heat was compared with calorimetry on 52 crystals, and on 11 additions, whose effects it missed by 3.7 kJ for each mole of atoms, against a bar of 2.5, and the energy above rivals is unchecked.", "properties": {"change of volume": {"bar": "missed, with an error in an additive's effect of 1.01 percentage points in alloys with Fe or Co, the only ones that missed, against a bar of 1 and 1.7 for predicting no change", "least_change_taken_as_resolved": "2.2 percentage points"}, "heat of reaction": {"bar": "missed, with an error in a change of 11 kJ for each mole of atoms, against a bar of 8 and 27 for predicting no change", "least_change_taken_as_resolved": "11.1 kJ/mol of atoms"}}}, "warnings": "The compound is in the lowest of the ordered structures that were tried, which isn't always the one that is known, and it may form only when hot or under pressure. Most measured compounds of Cu, Ni, Fe and Co give out more heat than is calculated, so a positive heat needn't mean that one doesn't form. The rivals are the elements and a list of binary compounds, calculated in the same way, with no solid solutions or ternary compounds. Phonons aren't tested.", "volume_change_on_forming_from_the_solid_elements_percent": -9.47, "heat_of_formation_kJ_per_mole_of_atoms": 4.07, "energy_above_its_rivals_kJ_per_mole_of_atoms": 5.61, "rivals_lowest_mixture_by_shares_of_the_atoms": {"Cu": 0.615, "Sb": 0.077, "CuSn": 0.308}, "largest_move_of_an_atom_on_relaxing_angstrom": 0.28, "largest_strain_of_the_cells_shape_percent": 0.6, "passes_the_test_of_stability": true, "test_of_stability": "On relaxing, no atom moves by over 0.6 Å and the cell's shape strains by at most 12%. The crystal also lies at most 5 kJ for each mole of atoms above its rivals, or, if the compound without additives already lies above its own rivals, at most 5 kJ more than that.", "volume_cubic_angstrom_per_atom": 14.006, "density_g_per_cm3": 9.071, "structure_before_relaxing": {"cell_angstrom": [[7.3178, 0.0, 0.0], [-3.6589, 6.3374, 0.0], [0.0, 0.0, 7.8509]], "symbols": ["Cu", "Cu", "Cu", "Cu", "Cu", "Cu", "Cu", "Cu", "Cu", "Cu", "Cu", "Cu", "Cu", "Cu", "Cu", "Cu", "Cu", "Cu", "Cu", "Cu", "Sb", "Sn", "Sb", "Sn", "Sn", "Sn"], "fractional_positions": [[0.0, 0.0, 0.0], [0.0, 0.0, 0.5], [0.33333, 0.66667, 0.0677], [0.66667, 0.33333, 0.5677], [0.33333, 0.66667, 0.404], [0.66667, 0.33333, 0.904], [0.33333, 0.66667, 0.7327], [0.66667, 0.33333, 0.2327], [0.0179, 0.3528, 0.5622], [0.6651, 0.0179, 0.0622], [0.6472, 0.6651, 0.5622], [0.9821, 0.6472, 0.0622], [0.3349, 0.9821, 0.5622], [0.3528, 0.3349, 0.0622], [0.035, 0.3574, 0.8946], [0.6776, 0.035, 0.3946], [0.6426, 0.6776, 0.8946], [0.965, 0.6426, 0.3946], [0.3224, 0.965, 0.8946], [0.3574, 0.3224, 0.3946], [0.02, 0.32, 0.2277], [0.7, 0.02, 0.7277], [0.68, 0.7, 0.2277], [0.98, 0.68, 0.7277], [0.3, 0.98, 0.2277], [0.32, 0.3, 0.7277]]}, "structure_after_relaxing": {"cell_angstrom": [[7.2949, -0.0035, -0.0009], [-3.6505, 6.3191, 0.0005], [-0.0009, 0.0, 7.902]], "symbols": ["Cu", "Cu", "Cu", "Cu", "Cu", "Cu", "Cu", "Cu", "Cu", "Cu", "Cu", "Cu", "Cu", "Cu", "Cu", "Cu", "Cu", "Cu", "Cu", "Cu", "Sb", "Sn", "Sb", "Sn", "Sn", "Sn"], "fractional_positions": [[0.00055, -0.00015, -0.03531], [0.00044, -7e-05, 0.49822], [0.33293, 0.6669, 0.05433], [0.66762, 0.33389, 0.56165], [0.3328, 0.66684, 0.40815], [0.66776, 0.33391, 0.90131], [0.33351, 0.66757, 0.73122], [0.66678, 0.33321, 0.23154], [0.02771, 0.35887, 0.56604], [0.67216, 0.03109, 0.06327], [0.64066, 0.66818, 0.56607], [0.97132, 0.64516, 0.06396], [0.33088, 0.97267, 0.56458], [0.3575, 0.32421, 0.06326], [0.02787, 0.35887, 0.89657], [0.67206, 0.03106, 0.39963], [0.64069, 0.66811, 0.89657], [0.97127, 0.64536, 0.39905], [0.33111, 0.97277, 0.89802], [0.35736, 0.32412, 0.39947], [0.02454, 0.32076, 0.2313], [0.70582, 0.02239, 0.73143], [0.67579, 0.70105, 0.23134], [0.97778, 0.68271, 0.73147], [0.2954, 0.97528, 0.23131], [0.3177, 0.29524, 0.73136]]}, "additives_sites": "One ordered arrangement, the lowest that the learned potential PET-MAD found on relaxing candidates. It also gave the starting volume.", "unused_percentage": "Where the design's additive is \"none\", nothing is added, and the percentage beside it has no effect.", "run_times": ["search of arrangements with the learned potential PET-MAD (26 atoms): 35 s on 16 vCPUs (AMD EPYC).", "r²SCAN relaxation of the cell (26 atoms): 1,274 s on 16 vCPUs (Intel Xeon).", "r²SCAN relaxation of the cell (26 atoms): 552 s on 60 vCPUs (AMD EPYC).", "r²SCAN bands in the DFT code (26 atoms): 110 s on 60 vCPUs (AMD EPYC)."]}